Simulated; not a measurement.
{"formula": "Ti5NbC5", "space_group": "C2/m", "property": "relaxed structure and formation energy", "method": {"name": "r²SCAN", "program": "dft", "known_error": "On alloys and other crystals with few anions or none in our tests, it missed measured formation enthalpies by 0.05 eV per atom and volumes by 1.5% on average. Its competing phases and elements may have used any of our builds. Put on one zero, their energies agreed within 0.13 meV per atom in nine of ten, but about one magnetic run in fifty ended in another state."}, "notes": ["A learned potential took the relaxation's first steps, and DFT finished it. No distortion of lower symmetry was looked for, except any that an order of spins or orbitals brings, so the crystal may be unstable against one.", "The hull is built from a list of measured and predicted phases of these elements, in the same method. Most of those were relaxed by a learned potential and then loosely by DFT, which in a few left the potential's cell as it was.", "In our tests the cohesive energies of 22 transition metals missed by 0.4 eV per atom on average, and a compound carries its elements' errors in proportion.", "The states at the Fermi level are averaged over about 0.1 eV.", "A label such as Ti1 counts that element's sites, in the structure's order.", "The formation energy is relative to ω-Ti (lower in r²SCAN than its usual form), bcc Nb and graphite.", "Our list of phases has no other structure of this formula, so none was compared."], "structure": {"cell": {"a": 9.738, "b": 4.353, "c": 6.166, "beta": 108.46}, "sites": [["Ti", "2a", 0, 0, 0], ["Ti", "4i", 0.3221, 0, 0.1695], ["Ti", "4i", 0.3288, 0, 0.6532], ["Nb", "2c", 0, 0, 0.5], ["C", "2d", 0, 0.5, 0.5], ["C", "4i", 0.1683, 0, 0.3298], ["C", "4i", 0.1684, 0, 0.8395]], "relaxed_in": "r²SCAN", "before_relaxation": {"source": "a calculated one from the Alexandria database", "space_group": "C2/m", "cell": {"a": 9.766, "b": 4.368, "c": 6.185, "beta": 108.52}, "sites": [["Ti", "2a", 0, 0, 0], ["Ti", "4i", 0.3224, 0, 0.1694], ["Ti", "4i", 0.3287, 0, 0.6538], ["Nb", "2c", 0, 0, 0.5], ["C", "2d", 0, 0.5, 0.5], ["C", "4i", 0.1686, 0, 0.3295], ["C", "4i", 0.1689, 0, 0.84]]}}, "values": {"formation_energy_eV_per_atom": -0.905, "energy_above_hull_meV_per_atom": 32, "cohesive_energy_eV_per_atom": 7.08, "band_gap_eV": 0.0, "states_at_fermi_level_per_eV_per_atom": 0.34, "unenhanced_sommerfeld_coefficient_mJ_per_K2_per_mol_of_atoms": 0.81, "density_g_per_cm3": 5.25, "volume_Å3_per_atom": 11.27, "magnetic_order": "none", "dimensions_of_bonding": 3, "is_polar": false, "nearest_neighbours_Å": {"Ti–C": 2.04, "Nb–C": 2.18}, "neighbours": {"Ti1": "4 C at 2.17 Å, 10 Ti (2 at 2.98, 4 at 3.14 and 4 at 3.16 Å) and 2 Nb at 3.08 Å", "Ti2": "5 C at 2.04 to 2.22 Å, 10 Ti at 2.96 to 3.22 Å and 2 Nb at 3.11 Å", "Ti3": "5 C at 2.11 to 2.21 Å, 9 Ti at 2.96 to 3.22 Å and 3 Nb (1 at 3.04 and 2 at 3.07 Å)", "Nb": "6 C (2 at 2.18 and 4 at 2.21 Å) and 12 Ti at 3.04 to 3.11 Å [NbC₆ octahedron]", "C1": "4 Ti (2 at 2.16 and 2 at 2.22 Å) and 2 Nb at 2.18 Å", "C2": "5 Ti at 2.04 to 2.18 Å and 1 Nb at 2.21 Å", "C3": "5 Ti at 2.11 to 2.21 Å and 1 Nb at 2.21 Å"}, "lowest_mixture_of_other_formulas": [{"formula": "Ti6C5", "space_group": "C2/m", "share_of_atoms": 0.833, "formation_energy_eV_per_atom": -0.984, "structure_is_from": "Alexandria"}, {"formula": "Nb6C5", "space_group": "C2/m", "share_of_atoms": 0.167, "formation_energy_eV_per_atom": -0.699, "structure_is_from": "the Materials Project"}], "energy_above_that_mixture_meV_per_atom": 32}, "notes_on_the_results": {"notes": ["Through its 4 C, Ti1 shares edges with 2 Ti and 2 Nb, and corners with 12 Ti (Ti–C–Ti 92 to 179°). Through its 5 C, Ti2 shares edges with 6 Ti and 2 Nb, and corners with 7 Ti (Ti–C–Ti 93 to 180°) and 2 Nb. Through its 5 C, Ti3 shares edges with 5 Ti and 3 Nb, and corners with 9 Ti (Ti–C–Ti 92 to 180°). Through its 6 C, Nb shares edges with 12 Ti, and corners with 4 Ti and 2 Nb (Nb–C–Nb 180°).", "The relaxed crystal is itself among the listed phases, one from Alexandria.", "No lower state came from starting with parallel or opposed spins."]}, "run_times": {"relaxation_and_ground_state": ["The learned potential PET-MAD, first guess at the structure, which DFT may not use (11 atoms): 16 s on 4 vCPUs (Intel Xeon).", "r²SCAN single point, 5 runs (spin-polarised): from 6 s (11 atoms, 240 k-points, light settings) to 17 s (22 atoms, 144 k-points, light settings) on 16 vCPUs (AMD EPYC), summing to 47 s.", "r²SCAN single point, 7 runs (11 atoms): from 10 s to 34 s (both of those: 240 k-points, spin-polarised, light settings) on 4 vCPUs, summing to 2.2 min.", "r²SCAN relaxation (11 atoms, 288 k-points, 5 steps): 11 s on 4 vCPUs (AMD EPYC 9R45).", "r²SCAN single point with band energies (11 atoms, 405 k-points, bands at 463 k-points): 3 s on one H100 GPU.", "Together these used 23 vCPU-minutes and 3 s of an H100."]}}